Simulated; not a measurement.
{"formula": "BaCuAl", "space_group": "Pnma", "property": "electric field gradients and quadrupole couplings", "method": {"name": "r²SCAN", "program": "dft", "known_error": "In our tests on 74 crystals, 83 quadrupole couplings of various elements lay typically 10% from the measured ones, and within 25% four times in five, though small ones can be far off."}, "notes": ["The gradients are for atoms at rest. Vzz is the tensor's principal value of largest size. A coupling is the size of eQVzz/h, for the isotope's tabulated quadrupole moment Q (Stone, IAEA, INDC(NDS)-0833, 2021)."], "caution": "Some of these results are doubtful; see the notes after them.", "values": {"sites": {"Ba": {"Vzz_1e21_V_per_m2": 6.89, "asymmetry": 0.32, "isotope": "137Ba", "quadrupole_coupling_size_MHz": 39.3, "highest_NQR_line_MHz": 20.0}, "Cu": {"Vzz_1e21_V_per_m2": 5.17, "asymmetry": 0.54, "Vzz_axis": "at 65° to its shortest bond (to Al)", "isotope": "63Cu", "quadrupole_coupling_size_MHz": 27.5, "highest_NQR_line_MHz": 14.4}, "Al": {"Vzz_1e21_V_per_m2": -2.38, "asymmetry": 0.5, "isotope": "27Al", "quadrupole_coupling_size_MHz": 8.43, "highest_NQR_line_MHz": 2.42}}}, "structure": {"cell": {"a": 7.477, "b": 4.76, "c": 8.202}, "sites": [["Ba", "4c", 0.0545, 0.25, 0.1516], ["Cu", "4c", 0.3004, 0.25, 0.8523], ["Al", "4c", 0.1145, 0.25, 0.5551]], "relaxed_in": "r²SCAN", "starting_structure": "a guess, made by putting other elements into a known structure and scaling its cell"}, "ground_state": {"method": "r²SCAN", "program": "dft", "energy_above_hull_meV_per_atom": 133, "magnetic_order": "none"}, "notes_on_the_results": {"notes": ["By Löwdin's projections, Cu's d orbitals hold 9.74 electrons, and dxy + dx²−y² − (dxz + dyz)/2 − dz² is −0.01, with z along the axis of Vzz. These counts move charge from anions to cations, so they compare only between sites with like neighbours, and to about 0.03 electron. A positive imbalance makes Vzz more positive, but uneven p orbitals, which aren't counted, often outweigh it.", "At Ba and Al, a coarser mesh of k-points may change the gradient by up to a quarter, or by 0.04 × 10²¹ V/m² where it is small.", "The remaining notes are on the crystal's structure and ground state.", "Started from a learned potential's guess instead, DFT relaxes the crystal into another form, with space group Pnma and 27.56 Å³ per atom, which is 53 meV per atom lower.", "Another structure of this formula, one from Alexandria in space group P4/nmm, lies 89 meV per atom below the crystal."]}, "run_times": {"this_property": ["r²SCAN single point with electric field gradients, 2 runs (12 atoms): 13 s (320 k-points) and 21 s (648 k-points) on 16 vCPUs (Intel Xeon).", "r²SCAN single point (12 atoms, 320 k-points): 13 s on 16 vCPUs (AMD EPYC).", "Together these used 13 vCPU-minutes."]}}